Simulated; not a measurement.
{"formula": "TaNbSi4", "space_group": "C2/m", "property": "optical response and colour of a metal", "method": {"name": "r²SCAN", "program": "dft", "known_error": "In our tests on 21 metals, its reflectance near 633 nm missed the measured one by 4 percentage points in the median, but by 19 to 28 in copper, TiN and AuAl₂, and in an earlier test by 38 in VN."}, "notes": ["The spectrum is that of independent particles, without local fields or spin–orbit coupling. The free electrons' damping isn't calculated, but taken as 0.1 eV. The transitions between bands are smeared by 0.1 eV, and their lifetimes, which would smooth peaks and dips, are left out.", "A reflectance is a flat surface's at normal incidence, and the colour is that of its mirror reflection in daylight. They and ε are means over polarisations. The film is free-standing and has that mean ε, and the sunlight is AM1.5G. The sphere is far smaller than the wavelength, and a value for a range is a mean over photon energy. The dip is the lowest clear local minimum from 390 to 750 nm, and its place is only rough.", "The lowest plasmon is taken as the first energy at which ε₁ rises through zero with an ε₂ under 2, or under 5 if that zero is sharp. The strongest peak of energy loss can lie far higher. Over 8 eV ε₁ often grazes zero, so the plasmon can be many eV wide, and another zero could have counted. Its energy hasn't been tested against measurement."], "values": {"unscreened_plasma_energy_of_free_electrons_eV": 5.57, "least_unscreened_plasma_energy_over_polarisations_eV": 4.8, "polarisation_of_plasmon_and_onset": "in the direction in which the crystal conducts best", "lowest_plasmon_eV": 20.46, "interband_onset_eV": null, "reflectance_percent": {"450 nm": 46, "550 nm": 48, "633 nm": 48, "650 nm": 47}, "permittivity_at_633_nm": {"ε1": 11, "ε2": 21}, "dip_in_reflectance": {"wavelength_nm": 700, "reflectance_percent": 45}, "interband_ε2": {"0.5 eV": 7.0, "0.75 eV": 14, "1 eV": 17, "1.25 eV": 20, "1.5 eV": 19, "2 eV": 21, "3 eV": 17, "5 eV": 21}, "colour_CIELAB": {"L*": 75, "a*": 1, "b*": 2, "C*": 2}, "sunlight_absorbed_by_an_opaque_piece_percent": 47, "daylight_through_a_10_nm_film_percent": 23, "width_of_hyperbolic_range_eV": 0.0, "absorption_of_a_small_sphere_in_water_um2_per_um3": {"400 to 700 nm": 10, "700 to 1350 nm": 6.3}, "mean_interband_ε2_from_800_to_2500_nm": 16}, "structure": {"cell": {"a": 8.811, "b": 3.269, "c": 6.539, "beta": 111.78}, "sites": [["Ta", "2a", 0, 0, 0], ["Nb", "2c", 0, 0, 0.5], ["Si", "4i", 0.3313, 0, 0.1661], ["Si", "4i", 0.3315, 0, 0.6654]], "relaxed_in": "r²SCAN", "starting_structure": "a calculated one from the Alexandria database"}, "ground_state": {"method": "r²SCAN", "program": "dft", "energy_above_hull_meV_per_atom": 100, "magnetic_order": "none"}, "notes_on_the_results": {"notes": ["The free electrons' plasma energy is 5.57 eV (5.9 along b, 5.9 along c and 4.8 perpendicular to the bc plane). The plasmon is given for light polarised in the direction in which the crystal conducts best. That polarisation's ε₁ first rises through zero at 1.30 eV, but with an ε₂ of 19 that is too damped to count as a plasmon. The lowest zero that is sharp, or has little loss, is the plasmon at 20.46 eV.", "Up to 8 eV, the mean ε₂ of the transitions between bands has local peaks of 20 at 1.3 eV, 21 at 2.0 eV and 21 at 5.0 eV. For light polarised in the direction in which the crystal conducts best, the ε₂ of the transitions between bands is already over 1 at 0.3 eV, the lowest energy that is looked at, so no onset is given. A clear window, in which it stays under 1 just above the plasmon, is looked for only where the plasmon lies under 5 eV.", "At 633 nm, by axis, ε is 8.5 + 16i along b, 8.7 + 16i along c and 16 + 31i perpendicular to the bc plane. Depending on the polarisation, the reflectance runs from 44 to 56%, a contrast of 12 points.", "Between 0.5 and 5 eV, a small sphere of it in water absorbs with its most prominent peak at 1.68 eV, where its cross-section for each volume is 8.3 μm² per μm³ and ε is 3.7 + 14i for the polarisation that absorbs most. By 5 eV that cross-section has risen further, to 23. The sphere's plasmon needs ε₁ near −3.5 and a small ε₂.", "From 0.79 eV to 1.29 eV, ε₁ is negative for one polarisation and positive for another, and that is the widest of several such stretches. But to count as hyperbolic it has to be larger in size than ε₂ in both, and no such range is 0.05 eV wide. Within that stretch it comes nearest at 0.97 eV, where ε is −11 + 19i along b and 13 + 22i perpendicular to the bc plane."]}, "run_times": {"this_property": ["r²SCAN single point with independent-particle optics (6 atoms, 768 k-points, 384-point k-mesh for the optics, 60 bands, k·p interpolation between the k-points): 59 s on 4 vCPUs (AMD EPYC)."]}}